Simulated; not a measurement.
{"what": "The passage of one Li atom through monolayer 1H-MoSe₂ with no defect.", "series": ["Metals through monolayer 1H-MoSe₂ with no defect (the metal changes)", "Li through openings in monolayer 1H-MoSe₂ (the opening changes)", "Li through sheets with no defect (the sheet changes)"], "method": "Plane-wave PAW DFT in our DFT code, with a smooth cutoff about 450 eV, Gaussian smearing of 0.01 eV, a dipole correction and a search for lower electronic states at each minimum and top. Structures, and every value that names no other method, are from r²SCAN+rVV10 on Γ alone, at its own lattice constant. The values of HSE06+rVV10, rev-vdW-DF2, RPBE are single points at those structures, and not their own minima or saddles. HSE06's rVV10 has our DFT code's own fitted damping. RPBE has no dispersion. Each value under energies includes the change that r²SCAN+rVV10 gave on a Γ-centred 3×3 k-mesh. The periodic cell is neutral, with one guest, and the sheet free-standing, with no substrate, metal film or field. Energies are static, with no zero-point or thermal terms, and with collinear spin and no spin–orbit coupling.", "search": "The learned potential PET-MAD-S 1.6 proposed the structures: it dropped the atom on up to ten spots of each face (or of one, where they're alike) and put it at 16 random places in the sheet, all within 2.5 Å of the cell's middle, and relaxed 4 ways through, of which 1 had its minima relaxed in DFT. The minima and tops given here were then relaxed in r²SCAN+rVV10, with every atom free and the cell fixed, the tops by a climbing elastic band. The atom was also dropped on any of the usual sites that those lacked in r²SCAN+rVV10 itself. The path is the lowest over all those hops, which may be joined through copies by symmetry. Hops that looked far lower than the highest weren't climbed. No path was tried on which the atom stays behind in place of one of the sheet's, so a lower route may exist.", "lab_check": "The barriers are unchecked, as we found no measured one for a metal's passage through a known opening. Against related measurements, mostly on supported sheets or bulk crystals, r²SCAN+rVV10 missed two of our marks. Taking a top under the free atom's energy plus 0.3 eV as passable, it gave 4 of 5 reported outcomes (3 of them inferred with DFT's help), but not the only one that was blocked, Au at bilayer silica. For K on graphene it gave a binding 46% (0.46 eV) stronger, and a height just over 7% lower, than those on graphite, against marks of 25% and 7%. It met our marks on 6 bond lengths in graphene's holes (1.2% off on average; 4 are EXAFS fits of N-doped carbon powders) and on adatoms' sites and magnetism (5 of 6 right, but not Co's site).", "known_errors": "The search can miss a lower path or minimum. A second one, with other random starts and twice the effort, moved 5 of 58 random cases' barriers by over 0.1 eV: one down by 0.4 eV (53%), and four up by 8 to 14%. Another learned potential led DFT to a barrier over 0.1 eV lower in 2 of 27 (by 4 to 5%), and to such a deeper minimum in 1 of 28 (by 7% of its binding). Cells about twice as large moved 10 barriers by 0.05 eV on average (1.5% of their mean, but 45% of the smallest), and their binding energies by up to 7%, though the cases that depend most on the k-mesh weren't among them. In 4 cases VASP, on the same structures, differed by up to 0.02 eV in the barrier (at most 8%) and up to 0.13 eV in the binding energy (29% of that one).", "definitions": "A minimum counts if the guest has pulled none of the sheet's atoms from its place, or else only where no other was found. A landing is the lowest such one that an atom dropped from that side relaxed into, which can lie within the sheet, or at which the proposed paths stopped at over 2.2 Å from the middle on that side, if the way from there has the same top. A barrier is the path's top over that landing, so it leaves out the energy to get away again afterwards. The binding energy is the free atom's and the empty sheet's, less that of the deepest minimum that counts, which needn't lie on the path. A height is over the sheet's middle plane, as that lies about the atom. The solid metal is bcc Li.", "empty_sheet": {"cell": "Mo27Se54", "unstrained_lattice_constant_A": 3.304, "faces_are_alike": true, "widest_straight_channel_radius_to_the_nuclei_A": 1.91, "cell_moment_muB": {"r²SCAN+rVV10": 0.0, "HSE06+rVV10": 0.0, "rev-vdW-DF2": 0.0, "RPBE": 0.0}, "highest_filled_and_lowest_empty_level_from_the_upper_vacuum_eV": {"r²SCAN+rVV10": [-5.58, -4.01], "HSE06+rVV10": [-5.81, -3.87]}}, "free_atom_moment_muB": {"r²SCAN+rVV10": 1.0, "HSE06+rVV10": 1.0, "rev-vdW-DF2": 1.0, "RPBE": 1.0}, "energies": {"barrier_from_above_eV": {"r²SCAN+rVV10": 2.74, "HSE06+rVV10": 2.45, "rev-vdW-DF2": 2.84, "RPBE": 2.73}, "binding_energy_eV": {"r²SCAN+rVV10": 1.6, "HSE06+rVV10": 1.63, "rev-vdW-DF2": 1.4, "RPBE": 1.08}, "top_over_the_free_atom_eV": {"r²SCAN+rVV10": 1.14, "HSE06+rVV10": 0.83, "rev-vdW-DF2": 1.44, "RPBE": 1.65}, "deepest_minimum_over_the_solid_metal_eV": {"r²SCAN+rVV10": 0.02}, "top_over_the_solid_metal_eV": {"r²SCAN+rVV10": 2.76}}, "agreement": {"barrier_from_above": "The 4 functionals span 0.39 eV (14% of r²SCAN+rVV10's value), and agree on the sign.", "binding_energy": "The 4 functionals span 0.55 eV (34% of r²SCAN+rVV10's value), and agree on the sign.", "top_over_the_free_atom": "The 4 functionals span 0.82 eV (72% of r²SCAN+rVV10's value), and agree on the sign."}, "rates": {"about": "log₁₀ of the passages a second of an atom at the upper landing, by Arrhenius's law with an assumed, and not calculated, attempt frequency of 10¹³ per second. It leaves out getting away on the far side, and the atom's leaving by easier ways.", "at_100_C": {"r²SCAN+rVV10": -24.0, "HSE06+rVV10": -20.1, "rev-vdW-DF2": -25.4, "RPBE": -23.9, "spread_in_decades": 5.3}, "at_400_C": {"r²SCAN+rVV10": -7.5, "HSE06+rVV10": -5.3, "rev-vdW-DF2": -8.3, "RPBE": -7.4, "spread_in_decades": 2.9}}, "landing_from_above": {"height_A": 3.17, "nearest_neighbours_A": {"Se": [2.48, 2.48, 2.48]}, "guest_hirshfeld_moment_muB": 0.0, "guest_bader_charge_e": 0.9, "largest_move_of_a_sheet_atom_A": 0.05, "cell_moment_muB": {"r²SCAN+rVV10": 1.0, "HSE06+rVV10": 1.0, "rev-vdW-DF2": 1.0, "RPBE": 1.0}, "about_the_moments": "On the finer k-mesh r²SCAN+rVV10 gives the cell 0.78 μB, so these moments, and the splitting of any levels, come partly from the coarser one.", "highest_filled_and_lowest_empty_level_from_the_upper_vacuum_eV": {"r²SCAN+rVV10": [-3.71, -3.61], "HSE06+rVV10": [-3.87, -3.49]}}, "top_of_the_path": {"height_A": 0.43, "nearest_neighbours_A": {"Mo": [2.27, 2.27, 2.29], "Se": [2.28, 2.32, 2.32]}, "guest_hirshfeld_moment_muB": 0.03, "guest_bader_charge_e": 0.8, "largest_move_of_a_sheet_atom_A": 0.34, "cell_moment_muB": {"r²SCAN+rVV10": 1.0, "HSE06+rVV10": 1.0, "rev-vdW-DF2": 1.0, "RPBE": 1.0}, "highest_filled_and_lowest_empty_level_from_the_upper_vacuum_eV": {"r²SCAN+rVV10": [-5.41, -4.45], "HSE06+rVV10": [-5.77, -4.23]}, "energy_of_bending_the_sheet_alone_eV": 2.1}, "path": {"about": "From above to below, in r²SCAN+rVV10, without the finer mesh. Energies count from the landing from above, and the images' include the smearing's entropy.", "steps": [{"minimum_eV": 0.0, "height_A": 3.17, "nearest_neighbours_A": {"Se": [2.48, 2.48, 2.48]}}, {"hop": "climbed", "top_eV": 2.82, "images_height_A": [3.17, 3.38, 3.36, 3.02, 2.44, 1.71, 1.02, 0.43, 0.0], "images_eV": [0.0, 0.19, 0.22, 0.21, 0.69, 1.66, 2.52, 2.82, 2.77], "images_cell_moment_muB": [1.0, 1.0, 1.0, 1.0, 1.0, 1.0, 1.0, 1.0, 3.0]}, {"minimum_eV": 2.77, "height_A": 0.0, "nearest_neighbours_A": {"Mo": [2.26, 2.26, 2.26], "Se": [2.48, 2.48, 2.48, 2.48, 2.48, 2.48]}}, {"hop": "a copy of another by symmetry", "top_eV": 2.82, "images_height_A": [-0.0, -0.43, -1.02, -1.71, -2.44, -3.02, -3.36, -3.38, -3.17], "images_eV": [2.77, 2.82, 2.52, 1.66, 0.69, 0.21, 0.22, 0.19, 0.0], "images_cell_moment_muB": [3.0, 1.0, 1.0, 1.0, 1.0, 1.0, 1.0, 1.0, 1.0]}, {"minimum_eV": 0.0, "height_A": -3.17, "nearest_neighbours_A": {"Se": [2.48, 2.48, 2.48]}}]}, "structures": {"about": "Cartesian positions in Å, from r²SCAN+rVV10, of the guest and of 24 of the sheet's atoms about its way.", "cell": [[14.866, 8.583, 0.0], [-14.866, 8.583, 0.0], [0.0, 0.0, 17.0]], "empty": ["Mo 3.30 1.91 0.00", "Se -3.30 3.81 1.66", "Se -3.30 3.81 -1.66", "Mo 0.00 1.91 0.00", "Se 1.65 0.95 1.66", "Se 1.65 0.95 -1.66", "Mo -1.65 4.77 0.00", "Se 0.00 3.81 1.66", "Se 0.00 3.81 -1.66", "Mo 1.65 4.77 0.00", "Se 3.30 3.81 1.66", "Se 3.30 3.81 -1.66", "Mo -1.65 -0.95 0.00", "Se 0.00 -1.91 1.66", "Se 0.00 -1.91 -1.66", "Mo 1.65 -0.95 0.00", "Mo -4.96 -0.95 0.00", "Se -3.30 -1.91 1.66", "Se -3.30 -1.91 -1.66", "Se -4.96 0.95 1.66", "Se -4.96 0.95 -1.66", "Mo -3.30 1.91 0.00", "Se -1.65 0.95 1.66", "Se -1.65 0.95 -1.66"], "landing_from_above": ["Li 0.00 1.91 3.19", "Mo 3.33 1.93 0.01", "Se -3.32 3.83 1.67", "Se -3.31 3.82 -1.65", "Mo 0.00 1.91 0.03", "Se 1.69 0.93 1.66", "Se 1.65 0.95 -1.62", "Mo -1.68 4.78 0.01", "Se 0.00 3.87 1.66", "Se 0.00 3.82 -1.62", "Mo 1.68 4.78 0.01", "Se 3.32 3.83 1.67", "Se 3.31 3.82 -1.65", "Mo -1.65 -0.98 0.01", "Se 0.00 -1.93 1.67", "Se 0.00 -1.91 -1.65", "Mo 1.65 -0.98 0.01", "Mo -4.95 -0.95 0.00", "Se -3.31 -1.93 1.66", "Se -3.30 -1.91 -1.66", "Se -4.98 0.95 1.66", "Se -4.96 0.96 -1.66", "Mo -3.33 1.93 0.01", "Se -1.69 0.93 1.66", "Se -1.65 0.95 -1.62"], "top_of_the_path": ["Li -1.65 2.83 0.49", "Mo 3.35 1.87 0.00", "Se -3.36 3.85 1.68", "Se -3.28 3.80 -1.54", "Mo 0.30 1.75 0.04", "Se 1.81 0.87 1.76", "Se 1.76 0.89 -1.73", "Mo -1.65 5.07 0.04", "Se 0.06 3.85 1.68", "Se -0.02 3.80 -1.54", "Mo 1.69 4.79 0.01", "Se 3.33 3.80 1.66", "Se 3.30 3.80 -1.66", "Mo -1.65 -0.99 0.02", "Se 0.02 -1.92 1.66", "Se 0.01 -1.89 -1.66", "Mo 1.70 -0.96 0.00", "Mo -5.00 -0.96 0.00", "Se -3.32 -1.92 1.66", "Se -3.31 -1.89 -1.66", "Se -5.11 0.87 1.76", "Se -5.07 0.89 -1.73", "Mo -3.60 1.75 0.04", "Se -1.65 0.89 1.68", "Se -1.65 1.01 -1.52"]}, "run_times": ["relaxation with r²SCAN+rVV10 in our DFT code (3 atoms): 7 s on 8 vCPUs (AMD EPYC).", "starting structures, relaxed by the learned potential PET-MAD-S 1.6 (81 atoms): 41 s on 4 vCPUs (AMD EPYC).", "r²SCAN+rVV10 relaxations in our DFT code, with searches for lower electronic states, 8 runs (81 to 82 atoms): 140 to 747 s each on 16 vCPUs (AMD EPYC).", "a search for resting places and paths, by the learned potential PET-MAD-S 1.6 (82 atoms): 1,069 s on 8 vCPUs (AMD EPYC).", "r²SCAN+rVV10 climbing elastic band in our DFT code, with a search for lower electronic states at its top, 2 runs (82 atoms): 1,382 to 2,109 s each on 16 vCPUs (AMD EPYC).", "single points in our DFT code, with searches for lower electronic states, by r²SCAN+rVV10, rev-vdW-DF2, RPBE, 4 runs (1 to 82 atoms): 48 to 1,305 s each on 16 vCPUs (AMD EPYC, Intel Xeon).", "HSE06+rVV10 single point in our DFT code, started from r²SCAN+rVV10's, with searches for lower electronic states, 3 runs (1 to 82 atoms): 12 to 95 s each on one H200.", "single points in our DFT code, with searches for lower electronic states, by r²SCAN+rVV10 (81 atoms): 543 s on 16 vCPUs (AMD EPYC).", "HSE06+rVV10 single point in our DFT code, started from r²SCAN+rVV10's, with searches for lower electronic states (81 atoms): 45 s on one H100.", "r²SCAN+rVV10 relaxation of the solid metal in our DFT code (1 atoms): 15 s on 8 vCPUs (AMD EPYC)."]}